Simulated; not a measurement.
{"formula": "Zr6RhSb2", "space_group": "P-62m", "property": "Bader charges", "method": {"name": "r²SCAN, with Bader's analysis of the density", "program": "our DFT code", "known_error": "In our tests on over 100 crystals, our DFT code's and VASP's mean charges of an element differed by 0.01 e in the median, and by about 0.3 e at most, in perchlorates, where our DFT code's match a calculation with all the electrons."}, "notes": ["Sites are numbered by element in the order of the structure's list, and are given only where an element's atoms differ by 0.05 e or more.", "A Bader charge is not an oxidation state: in a salt it's usually smaller, and in an alloy it also counts how the atoms share the space.", "Our own script averages the atoms' charges, and gives any maximum of the density on a bond between two like atoms of a non-metal or metalloid to those atoms.", "Electrons between the atoms, as in an electride, count as an atom's unless the density has a maximum there.", "The values leave out spin–orbit coupling."], "values": {"mean_charges_e": {"Zr": 1.03, "Rh": -2.48, "Sb": -1.85}, "charges_of_unlike_sites_e": {"Zr1": 0.97, "Zr2": 1.09}, "mean_basin_volumes_Å3": {"Zr": 17.9, "Rh": 26.7, "Sb": 30.8}}, "structure": {"cell": {"a": 7.875, "c": 3.648}, "sites": [["Zr", "3f", 0.4065, 0, 0], ["Zr", "3g", 0.7517, 0, 0.5], ["Rh", "1a", 0, 0, 0], ["Sb", "2d", "1/3", "2/3", 0.5]], "relaxed_in": "r²SCAN", "starting_structure": "a calculated one from the Open Quantum Materials Database"}, "ground_state": {"method": "r²SCAN", "program": "our DFT code", "energy_above_hull_meV_per_atom": 0, "magnetic_order": "none"}, "run_times": {"this_property": ["Our DFT code, r²SCAN single point with Bader charges (9 atoms, 686 k-points): 40 s on 4 vCPUs (AMD EPYC)."]}}